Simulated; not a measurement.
{"formula": "Hg4Te3Se", "space_group": "Pmn2_1", "property": "a calculation that gave no result", "of": {"calculation": "the study of a defect", "settings": {"put": "vacancy", "on": "Te", "light": true}}, "method": {"name": "the study of a defect, for the crystal as relaxed in r²SCAN+rVV10", "program": "dft"}, "caution": "The crystal's structure or ground state is in some doubt; see the notes after the results.", "structure": {"cell": {"a": 9.084, "b": 7.853, "c": 7.461}, "sites": [["Hg", "2a", 0, 0.1489, 0], ["Hg", "2a", 0, 0.8268, 0.4817], ["Hg", "4b", 0.2422, 0.6688, 0.006], ["Te", "2a", 0, 0.1616, 0.6225], ["Te", "4b", 0.2481, 0.3293, 0.1262], ["Se", "2a", 0, 0.8292, 0.1235]], "relaxed_in": "r²SCAN+rVV10", "starting_structure": "a calculated one from the Alexandria database"}, "ground_state": {"method": "r²SCAN+rVV10", "program": "dft", "energy_above_hull_meV_per_atom": 16, "magnetic_order": "none"}, "notes_on_the_results": {"notes": ["The crystal has no gap in HSE06, so its defects have no levels.", "The remaining notes are on the crystal's structure and ground state.", "The ground state's bands, in r²SCAN+rVV10, touch or overlap only slightly, and that functional can close a real gap."]}, "run_times": {"this_calculation": ["r²SCAN single point (16 atoms, 3×3×3 k-mesh): 21 s on 4 vCPUs (AMD EPYC).", "r²SCAN single point (16 atoms, 160 k-points): 29 s on 16 vCPUs (AMD EPYC).", "r²SCAN single point with band energies, 3 runs (16 atoms, 96 k-points): from 16 s (bands at 7 k-points) to 47 s (bands at 114 k-points) on 16 vCPUs (AMD EPYC), summing to 83 s.", "HSE06 single point with band energies (16 atoms, 36 k-points, bands at 1 k-point): 3.7 min on 32 vCPUs (AMD EPYC).", "Together these used 2.5 vCPU-hours."]}}